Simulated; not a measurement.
{"formula": "CeCuF5", "space_group": "C2/c", "property": "Bader charges", "method": {"name": "r²SCAN, with Bader's analysis of the density", "program": "our DFT code", "known_error": "In our tests on over 100 crystals, our DFT code's and VASP's mean charges of an element differed by 0.01 e in the median, and by about 0.3 e at most, in perchlorates, where our DFT code's match a calculation with all the electrons."}, "notes": ["A Bader charge is not an oxidation state: in a salt it's usually smaller, and in an alloy it also counts how the atoms share the space.", "Our own script averages the atoms' charges, and gives any maximum of the density on a bond between two like atoms of a non-metal or metalloid to those atoms.", "The remaining notes are on the crystal's structure and ground state.", "r²SCAN leaves the 4f electron of trivalent Ce at the Fermi level, which can make an insulator a metal. A partly filled 4f shell has several states in r²SCAN, and a calculation can end in one that is up to 0.1 eV per atom above the lowest.", "Without a U, r²SCAN can turn an insulating oxide or halide with moments into a metal.", "r²SCAN can give a metal moments that are too large, or that the real one lacks, and can choose the wrong order."], "caution": "Some of these results are doubtful; see the notes after them.", "values": {"mean_charges_e": null}, "structure": {"cell": {"a": 8.993, "b": 7.146, "c": 7.555, "beta": 113.8}, "sites": [["Ce", "4e", 0, 0.437, 0.25], ["Cu", "4a", 0, 0, 0], ["F", "4e", 0, 0.1003, 0.25], ["F", "8f", 0.0152, 0.3227, 0.9628], ["F", "8f", 0.2299, 0.0395, 0.6214]], "relaxed_in": "r²SCAN", "starting_structure": "a calculated one from the Alexandria database"}, "ground_state": {"method": "r²SCAN", "program": "our DFT code", "energy_above_hull_meV_per_atom": 65, "magnetic_order": "ferromagnetic", "kind_of_order_is_decided_in_this_method": false}, "notes_on_the_results": {"notes": ["A run for this analysis departs from the ground state's: a moment differs by 1.21 μB. So one of the two isn't converged, or they are in different states. For that reason its figures, which follow, don't count as the crystal's values.", "Bader charges, in e, as each element's mean: Ce +2.47, Cu +1.31 and F −0.75.", "The atoms' regions have mean volumes, in Å³, of: Ce 17.0, Cu 10.3 and F 16.2. They leave out 3% of the cell, where the density is under 0.001 electrons per bohr³.", "The remaining notes are on the crystal's structure and ground state.", "The magnetic order is undecided, since the lowest states are too close to rank with confidence."]}, "run_times": {"this_property": ["Our DFT code, r²SCAN single point with Bader charges (14 atoms, 432 k-points, spin-polarised): 11 min on 16 vCPUs (Intel Xeon)."]}}